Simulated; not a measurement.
{"material": "amorphous SiO₂/largely crystalline HfO₂ with an oxide layer of 50% C and 50% Y", "family": "dipole layers between amorphous silica and largely crystalline hafnia", "design": {"dopant": "Y", "codopant": "C", "share": 50}, "added_cations_1e14_per_cm2": {"C": 3.63, "Y": 3.63}, "method": "Learned potentials made this structure. NEP89 quenched the two films, and PET-MAD relaxed them, and then, with every mass set to 25 u, melted the middle of the stack at 5000 K, held it at 3200 K for 4.5 ps, cooled it to 1400 K in 9 ps and then to 100 K, and relaxed it. r²SCAN at 500 eV (PAW, Γ point, dipole correction) then relaxed it for up to 12 steps, towards 0.12 eV/Å. Atoms tagged 0 stayed where the potentials put them, and those tagged 2 moved as one body. The undoped stacks' and crystalline oxides' values were calculated beforehand in the DFT code, with the same PAW files. A threshold shift is the vacuum step of a blank, which is the same stack with a layer of HfO₂, less this stack's. In trials with C alone, no chain of bonds joined the silica to the hafnia in 12 of 16 cells. The shift of such a cell is that of two separate faces with the oxide between them, and not of a bonded gate stack. About half of the carbon was free CO₂.", "check_against_measurements": "This method missed its check: for six elements, differences between mean shifts were 0.32 V off, where 0.25 was allowed and predicting no change gives 0.44. That supports a large change's direction, and not its size. The other quantities are unchecked. No measured shift was compared for C. Measured with Y alone, in other stacks: −0.14 V for 0.1 nm of its oxide, and −0.22 V for 0.7 nm (Zheng et al., IEEE Transactions on Electron Devices, 2022).", "limits": "There is no silicon channel, gate metal or fixed charge, and the layer was put at the interface by hand. The potentials have no explicit long-range electrostatics. PET-MAD's energies favour large dipoles more than r²SCAN's do, so it probably exaggerates differences between layers. The slab's free faces can set its gap. The melt's height is fixed by an assumed volume for each oxide, which the added thickness mostly repeats.", "note": "This is one small glass. Its step scatters from glass to glass by 0.6 to 1.2 V, depending on the layer, so only the mean of many is a prediction. A state's shares are as the DFT code divides it among the atoms, and another division would give other shares.", "zero_of_the_shifts": "The blank only adds HfO₂ to HfO₂, which should shift nothing, yet its vacuum step lies 0.26 ± 0.05 V from that of the stack with no layer, for an unknown cause. So the zero of these shifts is unsure by about that much, and those from the blank were mostly more negative than the measured ones.", "threshold_shift_of_all_cells_V": {"mean": -0.481, "standard_error": 0.088, "cells": 124, "mean_from_the_stack_with_no_layer": -0.215}, "r2SCAN": {"vacuum_step_hafnia_less_silica_eV": -0.793, "slab_gap_eV": 4.454, "highest_filled_state_shares": {"O": 0.94, "Si": 0.0, "Hf": 0.03, "Y": 0.02, "C": 0.0}, "lowest_empty_state_shares": {"O": 0.4, "Si": 0.0, "Hf": 0.59, "Y": 0.0, "C": 0.01}, "threshold_shift_V": -0.998, "largest_force_left_eV_per_angstrom": 0.579, "dopants": {"C": {"effective_coordination_number": 2.38, "oxygen_bond_angstrom": 1.217, "share_of_its_oxygens_on_Si": 0.1, "share_of_its_oxygens_on_Hf": 0.2}, "Y": {"effective_coordination_number": 5.45, "oxygen_bond_angstrom": 2.268, "share_of_its_oxygens_on_Si": 0.1, "share_of_its_oxygens_on_Hf": 0.71}}, "Si_O_Si_bridges": 47, "oxygens_on_one_Si": 2, "O_O_bonds": 0}, "structure_from_the_learned_potentials": {"cell_angstrom": [10.5, 10.5, 30.0], "elements": "O O Si O Si O Si O O O O Si O Si O O Si O O O O O O Si O O O O Si O O O Si Si Si O O Si O O Si O Si O O Si Si O O Si O Si Si O Si Si O O O O O O O O O O O Si O O Si Si Hf O O Hf O Hf Hf O O O O O O Hf O Hf O O O O O Hf Hf O Hf Hf O O Hf Hf O O Hf Hf Hf O O Hf O Hf O O O O O O Hf Hf O O O Hf O Hf O O O O O O O O O O O O Hf O O O Hf Hf O O Y O O O C C O C O O O O O Y O Y C O O Y", "tags": "1110001100010010101011111100111101111010010011000101000010111001101101012222221122122222112122221221112112112121112222121212112111211111211211211111111111111111111111", "positions_angstrom": [[7.226, 2.626, 10.529], [3.55, 5.447, 10.089], [0.618, 6.228, 11.029], [10.055, 2.446, 9.103], [4.059, 4.326, 6.153], [10.076, 6.903, 7.945], [3.464, 6.104, 11.562], [8.16, 1.302, 12.792], [9.13, 8.247, 6.066], [6.52, 6.773, 7.908], [8.006, 0.011, 5.998], [4.383, 8.797, 10.687], [5.602, 4.932, 6.087], [1.937, 6.441, 5.845], [1.185, 7.279, 9.901], [5.473, 0.71, 6.736], [6.378, 5.314, 12.062], [7.048, 4.171, 8.14], [7.284, 6.636, 12.357], [9.766, 10.467, 7.851], [9.282, 0.451, 10.345], [5.544, 7.984, 9.973], [3.591, 9.594, 9.518], [2.906, 0.57, 9.504], [4.884, 3.286, 9.443], [9.854, 6.94, 11.757], [3.003, 5.303, 5.307], [2.064, 6.485, 7.47], [9.008, 10.354, 13.112], [7.01, 3.943, 12.756], [2.095, 3.343, 9.497], [4.773, 5.564, 12.417], [3.913, 1.186, 6.58], [8.366, 7.628, 11.603], [6.443, 3.74, 9.591], [4.918, 9.857, 11.796], [1.89, 5.879, 12.031], [9.46, 9.825, 6.361], [6.484, 5.107, 10.46], [7.665, 1.368, 8.193], [1.809, 9.397, 6.102], [8.051, 7.788, 9.996], [6.841, 5.403, 7.084], [6.835, 9.361, 8.111], [8.31, 9.071, 12.345], [0.568, 3.296, 10.066], [6.793, 7.977, 8.967], [0.389, 10.054, 5.577], [3.007, 0.001, 5.87], [4.403, 0.86, 12.074], [3.948, 2.685, 5.861], [3.498, 4.116, 9.18], [1.074, 7.456, 8.306], [0.328, 6.162, 5.54], [9.141, 1.09, 8.867], [9.542, 6.713, 6.418], [5.035, 8.458, 15.829], [3.537, 4.511, 7.634], [3.6, 1.354, 10.77], [5.618, 1.798, 12.483], [0.107, 4.82, 10.368], [3.166, 1.264, 8.025], [1.465, 8.93, 7.665], [0.499, 2.363, 11.402], [3.533, 7.718, 11.514], [2.218, 7.992, 5.34], [0.04, 0.026, 12.482], [7.094, 2.388, 12.163], [8.254, 5.712, 6.305], [1.372, 0.344, 10.004], [6.946, 0.243, 7.242], [0.22, 0.782, 11.076], [9.811, 8.857, 24.256], [2.807, 2.36, 22.687], [8.056, 4.764, 24.682], [8.059, 0.95, 23.167], [9.805, 2.362, 22.684], [4.558, 0.95, 23.17], [4.442, 5.179, 19.098], [1.054, 8.99, 20.678], [2.807, 7.608, 22.67], [1.059, 10.002, 24.688], [8.093, 1.492, 20.974], [8.062, 10.006, 24.688], [9.809, 5.08, 22.868], [6.309, 8.859, 24.26], [6.307, 10.335, 22.878], [1.06, 6.196, 23.15], [7.829, 9.224, 17.009], [10.053, 6.528, 19.017], [4.555, 10.005, 24.693], [2.743, 6.379, 19.097], [9.814, 7.608, 22.668], [2.809, 3.613, 24.268], [6.308, 3.616, 24.264], [8.056, 2.32, 24.639], [2.748, 2.583, 20.592], [9.807, 3.614, 24.266], [9.81, 10.334, 22.872], [6.162, 1.173, 19.08], [4.477, 10.448, 19.247], [8.21, 5.465, 19.038], [4.56, 2.318, 24.644], [2.744, 1.299, 19.015], [6.216, 7.84, 20.583], [1.059, 0.949, 23.166], [9.918, 2.429, 20.511], [2.49, 3.878, 18.824], [1.058, 7.56, 24.626], [9.806, 7.92, 20.49], [1.059, 4.758, 24.684], [1.026, 5.169, 19.556], [9.758, 4.035, 19.205], [4.441, 1.203, 21.014], [6.309, 5.081, 22.862], [8.061, 7.566, 24.621], [6.304, 2.361, 22.683], [2.81, 5.078, 22.87], [2.835, 7.853, 20.536], [8.059, 6.199, 23.148], [9.926, 9.119, 18.724], [4.56, 4.762, 24.684], [8.121, 6.424, 20.888], [2.808, 8.857, 24.258], [1.066, 1.182, 20.982], [6.538, 7.734, 17.278], [1.054, 2.315, 24.641], [4.559, 6.467, 21.004], [8.002, 8.959, 20.562], [4.554, 9.02, 20.835], [6.311, 7.611, 22.669], [5.972, 8.989, 18.789], [1.073, 3.733, 20.974], [2.867, 9.178, 18.918], [9.968, 1.198, 18.953], [7.133, 3.941, 19.701], [4.562, 7.565, 24.621], [4.918, 3.95, 17.669], [6.216, 2.479, 20.565], [2.808, 10.333, 22.874], [1.074, 6.482, 21.082], [4.489, 3.729, 20.528], [4.559, 6.197, 23.149], [1.075, 10.327, 19.069], [3.022, 2.945, 13.371], [0.327, 6.811, 15.419], [3.057, 9.995, 15.851], [4.663, 6.559, 16.843], [7.99, 6.393, 17.221], [1.165, 10.078, 16.932], [3.003, 1.931, 14.01], [9.217, 2.436, 15.987], [6.191, 6.461, 19.008], [1.067, 5.919, 15.567], [2.963, 7.658, 15.812], [3.436, 0.715, 13.462], [1.746, 5.006, 15.728], [4.279, 0.491, 17.189], [2.652, 1.744, 15.246], [8.018, 10.459, 18.921], [10.088, 3.018, 15.492], [3.452, 2.571, 17.245], [4.169, 7.505, 16.146], [9.251, 10.012, 14.645], [8.346, 1.864, 16.495], [9.845, 8.918, 16.399]]}, "structure_after_r2SCAN": {"cell_angstrom": [10.5, 10.5, 30.0], "elements": "O O Si O Si O Si O O O O Si O Si O O Si O O O O O O Si O O O O Si O O O Si Si Si O O Si O O Si O Si O O Si Si O O Si O Si Si O Si Si O O O O O O O O O O O Si O O Si Si Hf O O Hf O Hf Hf O O O O O O Hf O Hf O O O O O Hf Hf O Hf Hf O O Hf Hf O O Hf Hf Hf O O Hf O Hf O O O O O O Hf Hf O O O Hf O Hf O O O O O O O O O O O O Hf O O O Hf Hf O O Y O O O C C O C O O O O O Y O Y C O O Y", "tags": "1110001100010010101011111100111101111010010011000101000010111001101101012222221122122222112122221221112112112121112222121212112111211111211211211111111111111111111111", "positions_angstrom": [[7.182, 2.658, 10.495], [3.518, 5.439, 10.098], [0.608, 6.244, 11.03], [10.055, 2.446, 9.103], [4.059, 4.326, 6.153], [10.076, 6.903, 7.945], [3.438, 6.102, 11.571], [8.106, 1.355, 12.669], [9.13, 8.247, 6.066], [6.52, 6.773, 7.908], [8.006, 0.011, 5.998], [4.368, 8.844, 10.738], [5.602, 4.932, 6.087], [1.937, 6.441, 5.845], [1.177, 7.285, 9.896], [5.473, 0.71, 6.736], [6.351, 5.354, 12.046], [7.048, 4.171, 8.14], [7.29, 6.653, 12.321], [9.766, 10.467, 7.851], [9.294, 0.45, 10.334], [5.625, 8.116, 10.07], [3.613, 9.595, 9.512], [2.91, 0.558, 9.486], [4.866, 3.302, 9.415], [9.847, 6.963, 11.751], [3.003, 5.303, 5.307], [2.064, 6.485, 7.47], [8.865, 10.378, 12.956], [6.971, 3.976, 12.729], [2.065, 3.354, 9.457], [4.769, 5.625, 12.42], [3.913, 1.186, 6.58], [8.357, 7.62, 11.525], [6.407, 3.777, 9.579], [4.68, 9.92, 11.931], [1.862, 5.917, 12.039], [9.46, 9.825, 6.361], [6.433, 5.143, 10.442], [7.665, 1.368, 8.193], [1.809, 9.397, 6.102], [8.09, 7.693, 9.908], [6.841, 5.403, 7.084], [6.835, 9.361, 8.111], [8.238, 9.119, 12.11], [0.56, 3.308, 10.066], [6.793, 7.977, 8.967], [0.389, 10.054, 5.577], [3.007, 0.001, 5.87], [4.275, 0.987, 12.064], [3.948, 2.685, 5.861], [3.476, 4.118, 9.181], [1.074, 7.456, 8.306], [0.328, 6.162, 5.54], [9.141, 1.09, 8.867], [9.542, 6.713, 6.418], [3.931, 9.467, 15.358], [3.537, 4.511, 7.634], [3.63, 1.416, 10.658], [5.558, 1.836, 12.464], [0.097, 4.829, 10.376], [3.166, 1.264, 8.025], [1.465, 8.93, 7.665], [0.51, 2.363, 11.397], [3.514, 7.711, 11.47], [2.218, 7.992, 5.34], [-0.029, 0.049, 12.493], [7.021, 2.432, 12.12], [8.254, 5.712, 6.305], [1.39, 0.325, 10.035], [6.946, 0.243, 7.242], [0.224, 0.783, 11.081], [8.807, 10.092, 23.718], [1.804, 3.594, 22.149], [7.052, 5.998, 24.145], [7.056, 2.184, 22.63], [8.802, 3.597, 22.146], [3.554, 2.184, 22.633], [3.464, 6.337, 18.481], [0.093, 10.188, 20.184], [1.804, 8.842, 22.133], [0.055, 11.236, 24.15], [7.09, 2.742, 20.419], [7.058, 11.241, 24.151], [8.806, 6.315, 22.33], [5.306, 10.093, 23.722], [5.304, 11.569, 22.34], [0.057, 7.43, 22.613], [6.891, 10.33, 16.549], [9.114, 7.82, 18.384], [3.552, 11.24, 24.155], [1.76, 7.562, 18.564], [8.81, 8.843, 22.13], [1.806, 4.848, 23.731], [5.305, 4.851, 23.726], [7.053, 3.555, 24.102], [1.756, 3.804, 20.041], [8.804, 4.849, 23.728], [8.807, 11.569, 22.334], [5.158, 2.378, 18.542], [3.474, 11.662, 18.705], [7.204, 6.672, 18.519], [3.557, 3.553, 24.106], [1.727, 2.496, 18.475], [5.188, 9.067, 20.049], [0.056, 2.183, 22.628], [8.929, 3.648, 19.981], [1.472, 5.073, 18.243], [0.055, 8.794, 24.088], [8.812, 9.13, 20.026], [0.056, 5.992, 24.146], [0.043, 6.378, 19.006], [8.74, 5.288, 18.707], [3.437, 2.436, 20.47], [5.305, 6.316, 22.325], [7.058, 8.8, 24.084], [5.301, 3.595, 22.146], [1.807, 6.313, 22.332], [1.856, 9.046, 20.003], [7.056, 7.433, 22.611], [8.862, 10.377, 18.403], [3.557, 5.997, 24.147], [7.188, 7.602, 20.342], [1.805, 10.091, 23.721], [0.063, 2.414, 20.462], [5.51, 8.945, 16.75], [0.051, 3.55, 24.103], [3.568, 7.678, 20.452], [6.954, 10.15, 20.062], [3.56, 10.246, 20.322], [5.307, 8.846, 22.132], [4.944, 10.195, 18.234], [0.088, 4.963, 20.42], [1.892, 10.349, 18.401], [8.999, 2.449, 18.411], [6.061, 5.178, 19.09], [3.559, 8.799, 24.084], [3.896, 4.978, 17.148], [5.201, 3.694, 20.011], [1.805, 11.567, 22.337], [0.047, 7.686, 20.53], [3.477, 4.951, 19.98], [3.556, 7.432, 22.611], [0.082, 11.528, 18.577], [3.064, 3.403, 12.776], [-0.49, 7.143, 15.247], [1.922, 10.923, 15.498], [3.698, 7.534, 16.385], [7.108, 7.697, 16.702], [0.099, 11.058, 16.587], [2.677, 2.513, 13.493], [8.36, 3.268, 15.864], [5.233, 7.678, 18.454], [0.377, 6.375, 15.228], [1.906, 8.561, 15.468], [3.105, 1.183, 13.27], [1.196, 5.559, 15.231], [3.227, 1.599, 16.671], [1.897, 2.569, 14.515], [7.016, 11.669, 18.374], [9.333, 3.81, 15.542], [2.409, 3.683, 16.617], [3.133, 8.467, 15.725], [8.884, 9.989, 14.466], [7.358, 2.744, 16.145], [8.835, 9.316, 16.466]]}, "run_times": ["melt and quench of 2 cells with the learned potential PET-MAD, 64 runs (166 atoms): 2,106 to 6,745 s each on 4 vCPUs (AMD EPYC, Intel Xeon).", "r²SCAN relaxation, 125 runs (166 atoms): 161 to 999 s each on 16 vCPUs (AMD EPYC, Intel Xeon).", "HSE06 single point, 4 runs (166 atoms): 435 to 1,223 s each on 16 vCPUs (AMD EPYC, Intel Xeon)."]}